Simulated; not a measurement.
{"step": "Ti(CH3CH(CH3)O)3N* → Ti(CH3CH(CH3)O)2N* + CH3CH(CH3)O*", "face": "TiN(100)", "about": "Part of a network of reactions for the thermal atomic layer deposition of TiN on itself. The slab was cut from the crystal at rev-vdW-DF2's lattice (a = 4.230 Å), and is 6.4 Å thick, with its lowest 50% of atoms held and N and Ti outermost. In rev-vdW-DF2 it had the lowest surface energy of 6 endings with the film's own formula, of 6 low-index faces that aren't polar, each in its smallest cell. In rev-vdW-DF2's tests of this slab with Cl, CO and an adatom, a finer k-mesh than the energies' moved an energy of adsorption by up to 0.03 eV (1.4%), a wider cell (where the site was the same) by 0.010 eV (0.5%), and more held layers by 0.12 eV (6.2%), where the percentages are of those energies' mean size. Its low work function can bring the program's warning of density in the vacuum, but 7.5 Å more vacuum moved the energies of NH₃, NH₂ and Br by under 0.001 eV (0.1% of their binding). Vibrations are taken on a rigid slab, so by the reduced mass the stretch of a bond to one of its N, other than H's, can be a quarter or more too low.", "method": "Plane-wave PAW DFT in our DFT code. rev-vdW-DF2 made the structures and vibrations, from starts that learned potentials proposed, and r²SCAN+rVV10, optB88-vdW and RPBE are single points on those structures. optB88-vdW is close kin to rev-vdW-DF2, so their agreement shows little, and RPBE has no dispersion, so it binds large fragments too weakly. A star marks what is adsorbed. Each fragment is alone in its cell on a clean face, where a film that grows is crowded and rough. Energies are electronic, with no zero-point energy unless they say so. The slab is Ti60N60, with its lowest 60 atoms held, in a cell of 1.34 nm² by 25 Å, with a dipole correction. Its k-mesh is 2×2 shifted for structures and 2×2 shifted for energies, which are extrapolated from a Gaussian smearing of 0.2 eV. Each energy had a search for lower electronic states. rev-vdW-DF2's also tested for a magnet, and the other methods have spin only where it found one. Wavenumbers are with the slab held still, so by the reduced mass the stretch of a bond to one of its atoms is too low, by up to about half where that atom is much the lighter. Reactants and products are each at their lowest found, and apart, from runs that aren't among those timed here. Atoms count as bonded within 1.22 times the sum of their covalent radii plus 0.1 Å, and hollows of different stacking aren't told apart.", "search": "The learned potential PET-MAD began 18 scans and 40 guesses with the bonds half made, and refined the lowest, which it also tried at 24 other places. Another learned potential climbed from 32 copies of the lowest tops. DFT tried 2 of the lowest paths, and a lower one may exist. Moves between sites and conformers are taken to be faster than the step. One calculator jumped between all these structures, which is the likely cause of any warning on its trajectory's energy.", "known_errors": ["Against 15 barriers of small molecules on Ru, Rh, Ir and NiAl, derived from measurements (three are those of functionals that match molecular beams, one of them RPBE), the mean absolute error was 0.41 eV (46% of the mean size) in rev-vdW-DF2, 0.50 (55%) in r²SCAN+rVV10, 0.35 (39%) in optB88-vdW and 0.16 (18%) in RPBE. On average rev-vdW-DF2 put the 7 from the gas 0.56 eV (77%) too low, the 5 splittings on the surface 0.29 eV (31%) too low and the 3 recombinations 0.28 eV (22%) too high. In rev-vdW-DF2, 29 differences between them of over 0.2 eV (0.87 on average) were 58% off, and 86% had the right sign. So rev-vdW-DF2 missed our pass mark (0.2 eV and 25%, with differences under 50% off and 85% right in sign). RPBE met it. Trends between faces are barely tested. No measured case had a halogen, a precursor or a large ligand, or was on Mo or a silicide.", "In all 26 whole reactions that were checked against tabulated enthalpies (of metal halides, carbonyls and RuO₄), all four methods put the way from the gaseous precursor to the film too far uphill, by a mean 1.6 to 1.9 eV a molecule (47% to 57% of the mean size). Their spread doesn't show this error, and how it's shared among the steps is unknown.", "A random 162 steps were searched again on PET-MAD alone, about three times as hard and from another seed. In rev-vdW-DF2 its top was over 0.1 eV lower (about 14% of a typical barrier) in 24, and that much higher in 11. Only 10 of the lower ones were converged saddles that lead to the products, and those were at most 0.5 eV lower.", "As a test of the program alone, VASP made r²SCAN+rVV10 single points on the same structures for 1099 steps of smaller fragments without spin. Its barriers differed from our DFT code's by a mean 0.004 eV (0.6% of their mean size), and by at most 0.03."], "outcome": "The top is a saddle that was converged on DFT's forces, with a negative curvature along its mode. DFT relaxations from its two sides gave the structures before and after it. Those could stop at 0.05 eV/Å, so either may be a shelf and no true minimum.", "top_above_the_reactants_eV": {"rev-vdW-DF2": 1.09, "r²SCAN+rVV10": 1.18, "optB88-vdW": 1.1, "RPBE": 1.01, "range": "0.17 eV, 16% of their mean size (0.09 eV without RPBE)"}, "reaction_energy_eV": {"rev-vdW-DF2": 0.67, "r²SCAN+rVV10": 0.75, "optB88-vdW": 0.73, "RPBE": 0.11, "range": "0.64 eV, 113% of their mean size (0.08 eV without RPBE)", "signs": "agree"}, "rates": {"about": "By transition-state theory, at kT/h over the highest in free energy of the top and the two sides, with no tunnelling, diffusion or count of equivalent paths. Where two fragments meet, a constant is per site, and is to be multiplied by both coverages. The adsorbate's atoms vibrate harmonically on a rigid slab, with imaginary modes and those under 50 cm⁻¹ raised to that, which understates the entropy of what is loosely bound.", "°C": [200, 300, 400], "forward": {"rev-vdW-DF2_zero_point_change_to_the_top_eV": -0.02, "rev-vdW-DF2_prefactor_over_the_top_at_300_°C_per_s": "5.0e+12", "log10_rate_constant_per_s": {"rev-vdW-DF2": [1.2, 3.3, 4.7], "r²SCAN+rVV10": [0.2, 2.4, 4.0], "optB88-vdW": [1.1, 3.2, 4.6], "RPBE": [2.1, 4.0, 5.3], "range": [1.9, 1.6, 1.3], "range_without_RPBE": [1.0, 0.9, 0.7]}}, "backward": {"rev-vdW-DF2_zero_point_change_to_the_top_eV": 0.0, "rev-vdW-DF2_prefactor_over_the_top_at_300_°C_per_s": "6.4e+11", "log10_rate_constant_per_s": {"rev-vdW-DF2": [7.3, 8.1, 8.7], "r²SCAN+rVV10": [7.3, 8.1, 8.6], "optB88-vdW": [7.9, 8.6, 9.0], "RPBE": [2.3, 3.9, 5.1], "range": [5.6, 4.7, 3.9], "range_without_RPBE": [0.6, 0.5, 0.4]}}}, "in_rev-vdW-DF2": {"apart": {"Ti(CH3CH(CH3)O)3N*": "Ti to 1 N and 4 Ti; O to 1 Ti (×3); N to 1 Ti", "Ti(CH3CH(CH3)O)2N*": "Ti to 1 N and 4 Ti; O to 1 Ti (×2); N to 1 Ti", "CH3CH(CH3)O*": "O to 1 Ti"}, "along_the_path": {"before": {"eV_against_the_top_on_the_structures_mesh": -1.04, "parting_Ti1–O12_Å": 2.15, "bonded": "Ti to 1 N and 4 Ti; O to 1 Ti (×3); N to 1 Ti"}, "top": {"eV_against_the_top_on_the_structures_mesh": 0.0, "parting_Ti1–O12_Å": 3.44, "bonded": "Ti to 1 N and 4 Ti; O to 2 Ti; O to 1 Ti (×2); N to 1 Ti"}, "after": {"eV_against_the_top_on_the_structures_mesh": -0.54, "parting_Ti1–O12_Å": 4.92, "bonded": "Ti to 1 N and 4 Ti; O to 1 Ti (×3); N to 1 Ti"}}, "at_the_top": {"bonds_to_the_slab_Å": {"Ti1–N(s)": [1.94], "Ti1–Ti(s)": [2.73, 2.97, 2.97, 3.21], "O12–Ti(s)": [2.17, 2.4], "O23–Ti(s)": [2.09], "O34–Ti(s)": [2.14], "N35–Ti(s)": [1.87]}, "own_bonds_Å": {"C2–C6": 1.53, "C6–C8": 1.53, "C6–O12": 1.41, "C13–C17": 1.53, "C17–C19": 1.53, "Ti1–O23": 2.0, "C17–O23": 1.43, "C24–C28": 1.52, "C28–C30": 1.53, "Ti1–O34": 2.01, "C28–O34": 1.43, "Ti1–N35": 1.75}, "bader_charge_e": -1.43, "bader_charges_e": {"Ti1": 1.82, "C2": 0.01, "C6": 0.56, "C8": -0.0, "O12": -1.13, "C13": 0.01, "C17": 0.53, "C19": 0.01, "O23": -1.17, "C24": 0.02, "C28": 0.53, "C30": -0.0, "O34": -1.18, "N35": -1.19}, "work_function_eV": {"clean": 3.18, "with_it": 3.12}, "d_band_centre_of_the_bonded_atoms_when_clean_eV": 0.79, "largest_move_of_a_slab_atom_Å": 0.34, "wavenumbers_cm-1": "56i 47 52 54 57 75 80 87 90 98 143 154 173 178 183 213 217 229 232 246 255 264 274 281 307 310 338 346 384 394 409 439 453 498 519 524 549 585 791 813 818 821 890 893 894 905 906 909 934 943 950 1095 1099 1101 1107 1112 1113 1143 1147 1150 1278 1290 1302 1303 1309 1321 1329 1330 1332 1340 1349 1351 1417 1420 1426 1430 1433 1435 1436 1437 1440 1455 1460 1461 2702 2820 2830 2897 2904 2918 2918 2922 2926 2976 2976 2984 2986 2991 2992 2993 3000 3004 3009 3016 3016", "structure_Å": "Ti1 0.00 0.00 2.01; C2 1.45 4.92 3.48; H3 1.41 5.74 2.75; H4 2.18 5.18 4.26; H5 0.45 4.83 3.95; C6 1.81 3.61 2.78; H7 2.83 3.74 2.33; C8 1.89 2.44 3.76; H9 0.91 2.28 4.23; H10 2.20 1.52 3.23; H11 2.62 2.62 4.56; O12 0.87 3.32 1.77; C13 -2.61 3.09 3.29; H14 -1.65 3.63 3.25; H15 -3.24 3.43 2.45; H16 -3.13 3.35 4.22; C17 -2.36 1.59 3.20; H18 -1.82 1.27 4.11; C19 -3.65 0.77 3.12; H20 -4.31 1.18 2.33; H21 -3.41 -0.28 2.90; H22 -4.21 0.83 4.07; O23 -1.51 1.31 2.09; C24 3.90 -1.26 3.35; H25 4.34 -1.97 4.07; H26 4.48 -1.32 2.42; H27 3.99 -0.24 3.76; C28 2.43 -1.60 3.10; H29 2.36 -2.62 2.67; C30 1.61 -1.56 4.38; H31 1.65 -0.56 4.83; H32 0.56 -1.83 4.17; H33 2.01 -2.28 5.12; O34 1.88 -0.68 2.14; N35 -0.90 -1.50 2.01; Ti(s) 2.02 -0.89 0.02; Ti(s) -1.02 -1.73 0.16; Ti(s) -1.75 1.33 0.01; Ti(s) 1.26 2.15 -0.02; N(s) 0.13 0.21 0.08; Ti(s) 0.50 4.86 -0.04"}}, "notes": ["Whatever has over nine atoms other than H is in a wider cell than the rest. Each energy is taken against its own cell's clean slab."], "run_times": ["a search for a fragment's poses with the learned potential PET-MAD (155 atoms): 1,256 s on 16 vCPUs (AMD EPYC).", "a search for a step's saddles with the learned potential PET-MAD (155 atoms): 2,931 s on 16 vCPUs (Intel Xeon).", "rev-vdW-DF2 search for a saddle and its ends in our DFT code, with the learned potential PET-MAD choosing the steps (155 atoms): 1,204 s on 16 vCPUs (AMD EPYC).", "rev-vdW-DF2 relaxation of a slab in our DFT code (120 atoms): 53 s on 16 vCPUs (AMD EPYC).", "rev-vdW-DF2 single point on a slab in our DFT code, with a search for lower electronic states, 3 runs (120 to 155 atoms): 85 to 949 s each on 16 vCPUs (AMD EPYC, Intel Xeon).", "r²SCAN+rVV10 single point on a slab in our DFT code, with a search for lower electronic states, 2 runs (120 to 155 atoms): 297 to 507 s each on 16 vCPUs (Intel Xeon).", "optB88-vdW single point on a slab in our DFT code, with a search for lower electronic states, 2 runs (120 to 155 atoms): 63 to 80 s each on 16 vCPUs (AMD EPYC).", "RPBE single point on a slab in our DFT code, with a search for lower electronic states, 2 runs (120 to 155 atoms): 45 to 62 s each on 16 vCPUs (Intel Xeon).", "searches for saddles and their ends with a learned potential, and not DFT (155 atoms): 30 s on one shared H100.", "rev-vdW-DF2 force constants of an adsorbate by finite differences in our DFT code, 6 runs (155 atoms): 855 to 2,576 s each on 16 vCPUs (AMD EPYC, Intel Xeon)."]}